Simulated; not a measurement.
{"material": "Fm-3m HoTe(100) on P4/mmm TiAlN₂(001) [rock salt (100)]", "family": "joints between two conductors", "design": {"substrate": "TiAlN2", "film": "HoTe", "fit": 1}, "method": "One abrupt interface between two stoichiometric slabs in vacuum, at 0 K, with the film strained to the substrate. Indices are on the axes of each space group's standard setting. Each crystal was relaxed beforehand in r²SCAN+rVV10 in VASP. The learned potential PET-MAD ranked its faces and endings, and with D3 chose the arrangement, and but for magnetic metals and some other magnets set the film's thinning and inner displacements and each slab's far face, which DFT holds as they are. r²SCAN+rVV10 in our DFT code (PAW, 480 eV, dipole correction) relaxed up to 6 Å on each side of the interface, and the same atoms of each slab alone, for up to three pairs of endings. The values are those of the pair with the highest work of separation less the cost of its two cuts, which is the potential's less what the bare slabs gain in DFT.", "check_against_measurements": {"summary": "The works were compared with published values for 30 pairs. The 6 pairs of solid elements, whose values rest on estimated surface energies, were 0.27 J/m² off (root mean square), but the 24 of a metal on a carbide, nitride or boride, mostly measured as liquid drops and then raised by 28% (the median by which the solid metals' calculated surface energies exceed their liquids' measured surface tensions), were 1.3 J/m² too high on average, and their differences hardly beat predicting none (1.15 against 1.26 J/m²). The work functions of 41 faces, nearly all of elements, were 0.31 eV off, and 0.11 eV too low on average. Works between other compounds, and the distance, are unchecked. About a fifth of the library was added after this comparison: most of its magnets, ordered alloys and semimetals, every crystal of over 24 atoms, and those with Pr, Nd or a noble gas.", "properties": {"work of separation": {"bar": "missed, with an error in a change of 1.18 J/m², against a bar of 0.45 and 1.44 for predicting no change", "least_change_taken_as_resolved": "1.45 J/m²"}, "contact potential": {"bar": "missed, with an error in a change of 0.41 eV, against a bar of 0.30 and 0.82 for predicting no change", "least_change_taken_as_resolved": "0.45 eV"}}}, "known_limit": "Where our DFT code holds a lanthanide's 4f shell in the core, it uses pslibrary's PAW files with an added f projector. That projector was set by agreement with VASP, so a repeat in VASP isn't wholly independent.", "warnings": ["Under this face, TiAlN₂'s ordered cell has planes with unlike shares of Al and Ti, where a random alloy's are alike. So its bare levels and the values belong to this ordering and ending, and needn't be the alloy's.", "The 4f electrons of Ho are held in the core, as for a trivalent atom, by pslibrary's PAW files with an added f projector that was set by agreement with VASP.", "TiAlN₂ is a small ordered cell, which stands for a crystal whose mixed atoms are usually disordered.", "Nothing tests how far the two crystals would react in time, or whether this interface could be grown. Other faces, endings or oxygen contents can give very different values."], "substrate": {"formula": "TiAlN2", "space_group": "P4/mmm", "lattice_lengths_A": [2.923, 2.923, 4.207], "face": "(001)", "cells_in_the_ending": 1, "outer_planes_before_relaxing": "TiN, AlN at 2.1 Å", "on_the_relaxed_bare_face": "each element's outermost atom lies at a depth of 0.0 Å for N, 0.0 Å for Ti and 2.1 Å for Al", "bare_work_function_eV": 1.64}, "film": {"formula": "HoTe", "space_group": "Fm-3m", "lattice_lengths_A": [6.089, 6.089, 6.089], "face": "(100)", "cells_in_the_ending": 1, "outer_planes_before_relaxing": "HoTe, HoTe at 3.0 Å", "on_the_relaxed_bare_face": "each element's outermost atom lies at a depth of 0.0 Å for Te and 0.7 Å for Ho", "note": "The lattice lengths are the unstrained crystal's, and the bare levels the strained film's.", "bare_work_function_eV": 3.22}, "fit": "4 cells of HoTe(100) on 9 of TiAlN₂(001), with [01-1] along [100], in 76.9 Å² and 140 atoms; the film is strained by +1.8% and +1.8% in the plane and −0.2% along its normal", "values": {"work_of_separation_J_per_m2": 1.12, "shortest_distance_across_A": 2.67, "contact_potential_eV": 1.58}, "standard_errors": {}, "definitions": {"work_of_separation_J_per_m2": "The energy to part the interface into two relaxed slabs, with the film still strained.", "shortest_distance_across_A": "The shortest distance between an atom of the substrate and one of the film.", "contact_potential_eV": "The film's work function less the substrate's, on the bare faces that join."}, "search": ["the learned potential PET-MAD, with D3's dispersion, relaxed 32 placings of 2 pairs of endings, and has a work of separation of 0.78 J/m² for this one", "TiAlN₂ ends, before relaxing and in one cell of its face, in TiN, AlN at 2.1 Å", "HoTe ends, before relaxing and in one cell of its face, in HoTe, HoTe at 3.0 Å", "TiAlN₂'s indices are on its ordered cell's axes, and its (001) is the (100) face of its parent rock salt", "the potential has no spin, and was given Y in place of Ho"], "other_endings": ["in the same DFT with TiAlN₂ ending in AlN, TiN at 2.1 Å, which ranks 0.40 J/m² behind: contact potential +0.65 eV and work of separation 0.72 J/m², with a bare work function of 2.57 eV for TiAlN₂ and Ho–N nearest across (its joined cell's furthest atom, of Ho, moved 0.72 Å)"], "bonding": "shortest distance across 2.67 Å (Ho–N, the film's atom first); contacts within 1.17 times their covalent radii and 0.7 Å of both atoms' shortest: Ho–N 2.6 per nm² at 2.67 Å, Te–Ti 10.4 per nm² at 2.83–3.12 Å, Ho–Ti 7.8 per nm² at 3.23–3.33 Å", "structure": {"cell_A": [[8.77, 0.0, 0.0], [0.0, 8.77, 0.0], [0.0, 0.0, 36.0]], "symbols": "Al N Ti N Al N Ti N Al N Ti N Al N Ti N Al N Ti N Al N Ti N Al N Ti N Al N Ti N Al N Ti N Al N Ti N Al N Ti N Al N Ti N Al N Ti N Al N Ti N Al N Ti N Al N Ti N Al N Ti N Al N Ti N Al N Ti N Al N Ti N Al N Ti N Al N Ti N Al N Ti N Al N Ti N Al N Ti N Al N Ti N Al N Ti N Ho Te Ho Te Ho Te Ho Te Ho Te Ho Te Ho Te Ho Te Ho Te Ho Te Ho Te Ho Te Ho Te Ho Te Ho Te Ho Te", "substrate_atoms": 108, "positions_from_the_learned_potential_A": [[8.77, 0.0, 6.66], [1.46, 1.46, 6.57], [1.46, 1.46, 8.73], [8.77, 8.77, 8.73], [0.0, 0.0, 10.81], [1.46, 1.46, 10.81], [1.46, 1.44, 12.9], [0.01, 8.77, 12.87], [0.02, 0.0, 15.08], [1.46, 1.43, 15.01], [1.46, 1.48, 17.24], [8.75, 8.77, 17.17], [8.77, 2.93, 6.66], [1.46, 4.39, 6.57], [1.46, 4.38, 8.73], [8.77, 2.92, 8.73], [0.0, 2.92, 10.81], [1.46, 4.39, 10.81], [1.46, 4.38, 12.9], [0.01, 2.92, 12.89], [0.02, 2.88, 14.98], [1.46, 4.38, 14.97], [1.46, 4.38, 17.02], [8.75, 2.94, 16.96], [8.77, 5.85, 6.66], [1.46, 7.31, 6.57], [1.46, 7.31, 8.73], [8.77, 5.85, 8.73], [0.0, 5.85, 10.81], [1.46, 7.31, 10.81], [1.46, 7.32, 12.9], [0.01, 5.85, 12.89], [0.02, 5.89, 14.98], [1.46, 7.34, 15.01], [1.46, 7.28, 17.23], [8.75, 5.83, 16.96], [2.92, 0.0, 6.66], [4.38, 1.46, 6.57], [4.38, 1.46, 8.73], [2.92, 8.77, 8.73], [2.92, 0.0, 10.81], [4.39, 1.46, 10.81], [4.37, 1.45, 12.89], [2.92, 8.77, 12.87], [2.91, 8.77, 15.08], [4.36, 1.44, 14.97], [4.42, 1.5, 17.1], [2.95, 8.77, 17.16], [2.92, 2.93, 6.66], [4.38, 4.39, 6.57], [4.38, 4.38, 8.73], [2.92, 2.92, 8.73], [2.92, 2.92, 10.81], [4.39, 4.39, 10.81], [4.38, 4.38, 12.88], [2.92, 2.92, 12.89], [2.9, 2.88, 14.98], [4.37, 4.38, 14.92], [4.4, 4.38, 16.87], [2.94, 2.94, 16.96], [2.92, 5.85, 6.66], [4.38, 7.31, 6.57], [4.38, 7.31, 8.73], [2.92, 5.85, 8.73], [2.92, 5.85, 10.81], [4.39, 7.31, 10.81], [4.37, 7.32, 12.89], [2.92, 5.85, 12.89], [2.91, 5.89, 14.98], [4.36, 7.32, 14.97], [4.42, 7.27, 17.1], [2.94, 5.83, 16.96], [5.85, 0.0, 6.66], [7.3, 1.46, 6.57], [7.31, 1.46, 8.73], [5.85, 8.77, 8.73], [5.85, 0.0, 10.81], [7.31, 1.46, 10.81], [7.32, 1.45, 12.89], [5.85, 8.77, 12.88], [5.85, 0.0, 14.98], [7.34, 1.44, 14.97], [7.27, 1.5, 17.1], [5.85, 8.77, 16.91], [5.85, 2.93, 6.66], [7.3, 4.39, 6.57], [7.31, 4.38, 8.73], [5.85, 2.92, 8.73], [5.85, 2.92, 10.81], [7.31, 4.39, 10.81], [7.32, 4.38, 12.88], [5.85, 2.92, 12.89], [5.85, 2.88, 14.92], [7.32, 4.38, 14.92], [7.3, 4.38, 16.87], [5.85, 2.95, 16.86], [5.85, 5.85, 6.66], [7.3, 7.31, 6.57], [7.31, 7.31, 8.73], [5.85, 5.85, 8.73], [5.85, 5.85, 10.81], [7.31, 7.31, 10.81], [7.32, 7.32, 12.89], [5.85, 5.85, 12.88], [5.85, 5.89, 14.92], [7.34, 7.33, 14.97], [7.27, 7.27, 17.1], [5.85, 5.82, 16.86], [5.85, 2.2, 28.86], [3.66, 4.39, 29.43], [3.67, 4.4, 26.32], [5.86, 2.2, 25.93], [5.85, 2.42, 22.84], [3.49, 4.4, 23.22], [3.96, 4.39, 20.28], [5.86, 1.91, 19.83], [1.47, 2.2, 28.86], [8.05, 4.39, 29.43], [8.05, 4.4, 26.32], [1.48, 2.2, 25.93], [1.49, 1.95, 22.86], [8.24, 4.38, 23.22], [7.74, 4.39, 20.29], [1.47, 2.48, 19.94], [5.85, 6.59, 28.86], [3.66, 0.01, 29.43], [3.67, 0.01, 26.32], [5.86, 6.59, 25.93], [5.87, 6.35, 22.84], [3.82, 8.77, 23.05], [3.27, 0.0, 19.8], [5.85, 6.86, 19.83], [1.47, 6.59, 28.86], [8.05, 0.01, 29.43], [8.05, 0.01, 26.32], [1.48, 6.59, 25.93], [1.46, 6.83, 22.86], [7.9, 0.01, 23.04], [8.44, 0.0, 19.79], [1.47, 6.3, 19.95]], "relaxed_positions_A": [[8.77, 0.0, 6.66], [1.46, 1.46, 6.57], [1.46, 1.46, 8.73], [8.77, 8.77, 8.73], [0.0, 0.0, 10.81], [1.46, 1.46, 10.81], [1.46, 1.43, 12.92], [-0.01, 8.77, 12.88], [0.01, 0.0, 15.1], [1.46, 1.42, 15.03], [1.46, 1.49, 17.25], [8.75, 8.77, 17.23], [8.77, 2.93, 6.66], [1.46, 4.39, 6.57], [1.46, 4.38, 8.73], [8.77, 2.92, 8.73], [0.0, 2.92, 10.81], [1.46, 4.39, 10.81], [1.46, 4.38, 12.9], [0.01, 2.93, 12.89], [0.04, 2.95, 15.06], [1.46, 4.38, 14.96], [1.46, 4.39, 17.55], [8.77, 2.93, 16.99], [8.77, 5.85, 6.66], [1.46, 7.31, 6.57], [1.46, 7.31, 8.73], [8.77, 5.85, 8.73], [0.0, 5.85, 10.81], [1.46, 7.31, 10.81], [1.46, 7.34, 12.92], [0.02, 5.85, 12.89], [0.04, 5.82, 15.06], [1.46, 7.35, 15.03], [1.46, 7.28, 17.25], [8.77, 5.84, 16.99], [2.92, 0.0, 6.66], [4.38, 1.46, 6.57], [4.38, 1.46, 8.73], [2.92, 8.77, 8.73], [2.92, 0.0, 10.81], [4.39, 1.46, 10.81], [4.36, 1.47, 12.92], [2.94, 8.77, 12.88], [2.91, 8.77, 15.1], [4.36, 1.44, 15.0], [4.42, 1.48, 17.13], [2.95, 8.77, 17.23], [2.92, 2.93, 6.66], [4.38, 4.39, 6.57], [4.38, 4.38, 8.73], [2.92, 2.92, 8.73], [2.92, 2.92, 10.81], [4.39, 4.39, 10.81], [4.4, 4.39, 12.91], [2.91, 2.93, 12.89], [2.88, 2.95, 15.06], [4.38, 4.39, 14.96], [4.38, 4.38, 17.09], [2.92, 2.93, 16.99], [2.92, 5.85, 6.66], [4.38, 7.31, 6.57], [4.38, 7.31, 8.73], [2.92, 5.85, 8.73], [2.92, 5.85, 10.81], [4.39, 7.31, 10.81], [4.36, 7.3, 12.92], [2.91, 5.84, 12.89], [2.88, 5.82, 15.05], [4.36, 7.33, 15.0], [4.42, 7.29, 17.13], [2.92, 5.84, 16.99], [5.85, 0.0, 6.66], [7.3, 1.46, 6.57], [7.31, 1.46, 8.73], [5.85, 8.77, 8.73], [5.85, 0.0, 10.81], [7.31, 1.46, 10.81], [7.34, 1.47, 12.92], [5.85, 8.77, 12.9], [5.85, 0.0, 15.01], [7.33, 1.44, 15.0], [7.27, 1.48, 17.13], [5.85, 8.77, 16.98], [5.85, 2.93, 6.66], [7.3, 4.39, 6.57], [7.31, 4.38, 8.73], [5.85, 2.92, 8.73], [5.85, 2.92, 10.81], [7.31, 4.39, 10.81], [7.29, 4.39, 12.91], [5.85, 2.9, 12.9], [5.85, 2.93, 15.0], [7.31, 4.38, 14.96], [7.31, 4.38, 17.09], [5.85, 2.94, 16.93], [5.85, 5.85, 6.66], [7.3, 7.31, 6.57], [7.31, 7.31, 8.73], [5.85, 5.85, 8.73], [5.85, 5.85, 10.81], [7.31, 7.31, 10.81], [7.33, 7.3, 12.92], [5.85, 5.87, 12.9], [5.85, 5.84, 15.0], [7.33, 7.33, 15.0], [7.27, 7.29, 17.13], [5.85, 5.83, 16.93], [5.84, 2.19, 28.82], [3.65, 4.38, 29.4], [3.66, 4.38, 26.29], [5.85, 2.19, 25.9], [5.85, 2.32, 22.85], [3.55, 4.39, 23.22], [3.96, 4.39, 20.3], [5.85, 1.93, 19.87], [1.46, 2.19, 28.82], [8.04, 4.38, 29.4], [8.04, 4.38, 26.29], [1.47, 2.19, 25.9], [1.46, 2.06, 22.83], [8.15, 4.38, 23.22], [7.73, 4.39, 20.31], [1.46, 2.51, 19.89], [5.84, 6.58, 28.82], [3.65, -0.0, 29.4], [3.66, -0.0, 26.29], [5.85, 6.58, 25.9], [5.85, 6.45, 22.85], [3.74, 8.77, 23.06], [3.27, -0.0, 19.88], [5.85, 6.84, 19.87], [1.46, 6.58, 28.82], [8.04, -0.0, 29.4], [8.04, -0.0, 26.29], [1.47, 6.58, 25.9], [1.46, 6.71, 22.83], [7.96, 0.0, 23.06], [8.43, 0.0, 19.88], [1.46, 6.26, 19.89]], "largest_force_eV_per_A": 0.058}, "run_times": ["structure search with the learned potential PET-MAD and D3 (140 atoms): 257 s on 16 vCPUs (AMD EPYC).", "r²SCAN+rVV10 relaxation of a slab in our DFT code, 5 runs (32 to 140 atoms): 58 to 662 s each on 16 vCPUs (Intel Xeon).", "r²SCAN+rVV10 single point of a slab in our DFT code, 5 runs (32 to 140 atoms): 43 to 336 s each on 16 vCPUs (AMD EPYC, Intel Xeon)."]}